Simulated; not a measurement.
{"film": "Rh", "face": "Rh(111)", "precursor": "Rh(EtCp)(chd)", "co_reactants": ["O3", "H2"], "abbreviations": {"EtCpH": "1-ethylcyclopentadiene, C7H10", "EtCp": "ethylcyclopentadienyl, C7H9", "chd": "1,3-cyclohexadiene, C6H8", "C6H6": "benzene, C6H6"}, "about": "A calculated cycle of thermal atomic layer deposition (ALD), in growth on one face of the film itself, so it says nothing of nucleation on another material. Its values are calculated, and use a measurement only where they say so. The precursor and the process may never have been tried, and volatility wasn't calculated. * marks an adsorbed species, (g) a gas and (s) a solid. Formulas show which atoms are joined, and no multiple bonds.", "caveat": "In rev-vdW-DF2's tests of this slab with Cl, CO and an adatom, a finer k-mesh than the energies' moved an energy of adsorption by up to 0.01 eV (0.6%), a wider cell (where the site was the same) by 0.04 eV (2.1%), and more held layers by 0.06 eV (3.0%), where the percentages are of those energies' mean size. The clean slab has no moment in rev-vdW-DF2, but r²SCAN+rVV10 has a magnetic state that is 3 meV an atom lower, which isn't used.", "series": ["Thermal ALD on Rh(111) with O3 and then H2, in which the metal's precursor changes", "Thermal ALD on Rh(111) from Rh(EtCp)(chd), in which the co-reactant changes", "Thermal ALD from Rh(EtCp)(chd) and O3 and then H2, in which the film or its face changes"], "conditions": "Rh(EtCp)(chd) at 10 Pa for 2 s, then O3 at 100 Pa for 10 s, then H2 at 100 Pa for 10 s, each followed by 5 s in vacuum.", "method": {"slab": "The slab was cut from the crystal at rev-vdW-DF2's lattice (a = 3.811 Å), and is 6.6 Å thick, with its lowest 50% of atoms held.", "dft": "Plane-wave PAW DFT in our DFT code. Each adsorbed fragment and each step was calculated alone on a slab about 11 to 14 Å wide. Learned potentials proposed poses and paths, and rev-vdW-DF2 gave the structures and the adsorbates' harmonic vibrations. r²SCAN+rVV10, optB88-vdW and RPBE are single points on those. optB88-vdW is close kin to rev-vdW-DF2, so their agreement shows little. RPBE has no dispersion, and can leave a molecule unbound on those structures, which acts as a false barrier to its landing, so its kinetics means little for bulky precursors.", "network": "The steps were listed by rule: the loss of each ligand, the scissions of small fragments, chosen transfers of H and of ligands, and the ways to volatile products. A step outside that list may be faster. A metal complex or silane that any of our cycles doses is taken only in the pose in which it lands, even where a step makes it on the face. Some have a form that is lower by 0.2 to about 2 eV, so such a step can be far too slow. A larger ligand breaks down only by the one or two routes that a rough search with the learned potential PET-MAD found easiest, and takes H in one order. That choice matters: for one Ru precursor, adding other cycles' carbon fragments cut the growth 7 to 600 times, and the precursor's own deposition thousands of times.", "rates": "Harmonic transition-state theory, on the adsorbates' own modes less a saddle's lowest, with those under 50 cm⁻¹ raised to that, and ideal gases with their full entropy. There's no tunnelling, and equivalent paths count once. Diffusion and a molecule's landing in its adsorbed state are assumed to have no barrier. An atom joins or leaves a solid, with no barrier, as a bare adatom. On a flat face a lone one usually lies well above the solid, so the last ligand may leave more easily at a real step or island. A metal atom can also do so with one of the face's O, as at a kink, and in a further run with one halogen. Either can give etching, which may or may not be real. Where DFT's layers of a compound film's own elements, or of Al or Zn, gather into islands, atoms also pass straight between those and the solids, which can speed etching as well as growth, though a step's values are a lone adatom's. Other atoms first have to leave theirs.", "simulation": "Our own mean-field rate equations, with 15 sites a nm² and nothing fitted to measurements, ran from the clean face for up to 100 cycles. Residues can go on building up for thousands, so even a growth that isn't marked as still changing may later fall, or stop. By-products never return, one with a metal, Si or B but no C or H leaves no faster than its vapour pressure in that functional allows (where it isn't also a reactant, and the calculated solids and 100 Pa of O2 can make it up; RPBE's is often many powers of ten above the others', and can give false etching), and the face keeps its structure. In a cycle, residues stay on top and block the face, and a solid that their chemical potentials favour is only noted. The precursor was also run by itself, on the steps that all its cycles on this face share, and once more with its metal's carbides, nitrides, oxides and phosphides free to grow and one atomic layer of the film within reach. Any carbon of its own can also become graphite, with no barrier, in a third such run, and in no other. In those three its own O, and its N except on a nitride, are crowded as its other fragments are. No other solid has a surface of its own, so the model can miss the growth of an oxide that ends a real window. The cycles ended sooner only where they repeated exactly, or were very slow to integrate. Any others are marked as still changing if their deposit varied by over 5% plus 0.005 atoms a nm² in the last 30, unless they swing. A swing's mean can depend on the time steps. Bare foreign adatoms that are under 1e-20 a site name no solid, unless the face also holds islands of them, or bare carbon chains.", "crowding": "A fragment's binding weakens as in DFT's layers of it, or of one with the same two or more atoms other than H, and steeply beyond the densest, which a small cell can make too sharp for a large ligand. Any other, and NH3, is raised by the layer's spreading pressure times its van der Waals footprint, and if it's volatile by at most its binding. Any attraction in DFT's layers is left out, unless single atoms gather into islands. A gas with a calculated vapour pressure counts as volatile above 1e-4 Pa, a sharp switch that can itself start or stop the growth. Only this cycle's own layers lend their curves, so another cycle on this face may crowd the same fragment differently. A molecule that may lie on top of the layer takes almost no room, so one that evaporates slowly can pile up past a layer. A metal complex's saddle is raised as its reactants are, and any other by the mean of its two sides. There are no hydrogen bonds between unlike species, so NH3 and H2O are hindered too much. In 5678 of our rev-vdW-DF2 calculations of a fragment or a saddle in a layer of another, made after this rule was chosen, the mean rise was 0.52 eV, and 0.80 eV by this rule, whose mean error was 0.50 eV (77% of the rises' mean size). 40% of those layers were of O, CO, Cl or F, and 75% on pure metals. A full layer can jam, since a step's products need their whole size in it, which can give a false lack of growth. Growth can be very sensitive to those sizes: making one residue 7% smaller cut one cycle's a hundredfold, and giving fragments that differ only in H their own sizes, in place of one, moved some onsets by over 200 K, in several functionals alike. The model also assumes that H crowds only H, that bare metal atoms crowd only each other, that a co-reactant's own O, N, halogen, Si, B, Al or Zn species crowd only each other (but for O beside a halide or oxide precursor), and that all the rest crowd each other. In DFT's layers those groups do crowd each other. The assumption stands in for a real layer's defects and for reactions on top of it, so the groups' amounts can add up to more than a real face holds. One further run has a single group. Where a layer was calculated in two cells, and its lone fragment binds more strongly in the wider one than in the narrower, that gain is left out, as is any smaller repulsion."}, "checks_against_measurements": ["This model missed our pass mark against published processes (70% of each outcome right, and temperatures within 50 K, better than guessing their median and 75% in order). So did an earlier version, whose cases guided its changes. It ran at its own doses, on flat faces, and is fitted to no case, but wasn't built blind to any. Growth counted, self-limited or not, at any temperature that the paper tried, unless one foreign solid stayed favoured. The figures are rev-vdW-DF2's. Its new cases are too few for a pass. Of 6 processes that grew the metal, it grew it in 3, but all of those are just old cases with one more dose. In 6 that grew an oxide or a nitride, it grew no metal, but nothing else either. For 7 precursors, its temperatures of decomposition were a mean 219 K from the published ones (42% of the absolute temperature; +162 K with its sign), or 120 K (23%; +40 K) if their carbon can become graphite, against 85 K for guessing their median. Many of the published ones are only upper bounds, and one is disputed. On the old cases, which are no test of the changes, it grew the metal in 19 of the 24 that did (RPBE in 4, and rev-vdW-DF2 in 2 if every adsorbate crowds every other), and wrongly in 3 of the 11 that didn't. It was off by 78 K (16%; +58 K) in 18 lowest reported temperatures of growth, against 47 K for guessing, and by 267 K (50%; +255 K) in 8 of decomposition, or 126 K (24%; +37 K) with graphite, against 86 K. Temperatures outside 50 to 650 °C count as those ends, and without graphite 9 of the 15 precursors didn't decompose below 650 °C. Most of the processes that grew the metal burn the ligands of Ru, Rh or Ir, and none confirms the model's growth from a chloride, or of a silicide or an aluminide.", "Against the tabulated enthalpies of 26 whole reactions of 12 precursors (halides, carbonyls and RuO₄), for each molecule of precursor, the mean absolute error was 1.57 eV (47% of the mean size) in rev-vdW-DF2, 1.59 (47%) in r²SCAN+rVV10, 1.94 (57%) in optB88-vdW and 1.76 (52%) in RPBE. Every one was too far uphill in every method, so the methods' spread doesn't show this error. VASP repeated three of them in all but RPBE, and was a further 0.05 to 0.36 eV uphill (2% to 13% of the error). In rev-vdW-DF2, 93 differences between them of over 0.3 eV (5.1 on average) were 15% off, and 95% had the right sign. So rev-vdW-DF2 missed our pass mark (0.5 eV and 15%). For 3 that burn two precursors' ligands, the mean absolute error was 5.53 eV (8.9% of the mean size) in rev-vdW-DF2, 4.46 (7.1%) in r²SCAN+rVV10, 5.67 (9.1%) in optB88-vdW and 4.88 (7.8%) in RPBE. So rev-vdW-DF2 missed our pass mark (the same).", "Against 15 barriers of small molecules on Ru, Rh, Ir and NiAl, derived from measurements (three are those of functionals that match molecular beams, one of them RPBE), the mean absolute error was 0.41 eV (46% of the mean size) in rev-vdW-DF2, 0.50 (55%) in r²SCAN+rVV10, 0.35 (39%) in optB88-vdW and 0.16 (18%) in RPBE. On average rev-vdW-DF2 put the 7 from the gas 0.56 eV (77%) too low, the 5 splittings on the surface 0.29 eV (31%) too low and the 3 recombinations 0.28 eV (22%) too high. In rev-vdW-DF2, 29 differences between them of over 0.2 eV (0.87 on average) were 58% off, and 86% had the right sign. So rev-vdW-DF2 missed our pass mark (0.2 eV and 25%, with differences under 50% off and 85% right in sign). RPBE met it. Trends between faces are barely tested. No measured case had a halogen, a precursor or a large ligand, or was on Mo or a silicide.", "Against 9 binding energies of H, O and small molecules on Ru, Rh and Ir, derived from measurements, the mean absolute error was 0.33 eV (29% of the mean size) in rev-vdW-DF2, 0.49 (43%) in r²SCAN+rVV10, 0.33 (29%) in optB88-vdW and 0.29 (25%) in RPBE. In rev-vdW-DF2, all of them were too strong. RPBE's error is mostly that of NH₃ and two alkanes, which it binds too weakly or not at all. In rev-vdW-DF2, 7 differences between them of over 0.2 eV (0.61 on average) were 25% off, and 100% had the right sign. So rev-vdW-DF2 missed our pass mark (0.2 eV and 25%, with differences under 50% off and 85% right in sign). Trends between faces are barely tested. No measured case had a halogen, a precursor or a large ligand, or was on Mo or a compound."], "this_network": {"fragments": 124, "steps": {"with a saddle": 210, "with an estimated top": 5, "dropped, since a fragment of theirs falls apart by itself": 1, "left out for want of a value": 1}, "layers": 12, "left_out": ["CH2* + O* → CH* + OH*"]}, "how_steps_are_given": "Each functional's list is the reaction energy and the barrier (electronic, in eV), and log10 of the rate constant per second at 200, 300 and 400 °C. All are for the bare face, and count from reactants that lie apart, so crowding changes them. A rate is the constant times each reactant's coverage, and a landing's is for one site at its dose's pressure. The bonds and the prefactor are rev-vdW-DF2's, and the prefactor goes with the electronic barrier at 300 °C. The lists of fastest steps rank only scissions, chosen transfers and desorption, and not additions or most other reverse steps, which may be faster.", "cycle": {"simulation": "rev-vdW-DF2's at 250 °C", "outcome": "self-limited growth", "its last cycle's balance for each Rh atom, to two figures, without traces but with side reactions, which an endless supply of gas can make huge": "Rh(EtCp)(chd)(g) + 6.6e+06 O3(g) + 2.3 H2(g) → Rh(s) + 0.92 C6H6(g) + 7.5 CO2(g) + 1e+07 O2(g) + 8.1 H2O(g)", "route": "One closed route along that cycle's net flows, for one unit of Rh. Others run beside it, so its net reaction needn't be the balance. On balance this route takes up no H2.", "net": {"reaction": "Rh(EtCp)(chd)(g) + 39/2 O3(g) → Rh(s) + C6H6(g) + 7 CO2(g) + 39/2 O2(g) + 11/2 H2O(g)", "electronic energy, and free energy at 200, 300 and 400 °C with each gas at 1 bar, in eV": {"rev-vdW-DF2": [-66.36, -74.77, -76.59, -78.36], "r²SCAN+rVV10": [-75.49, -83.9, -85.72, -87.49], "optB88-vdW": [-67.44, -75.85, -77.67, -79.44], "RPBE": [-69.22, -77.63, -79.45, -81.22]}, "agreement": "The functionals agree on the sign at 300 °C, where they differ by up to 9.13 eV, or 11% of its mean size.", "by_other_methods": {"about": "Enthalpy at 298 K, partly from measurement. The gases and the solid's free atoms are in each method, in Gaussians, with rev-vdW-DF2's vibrations. The atoms condense by their elements' measured enthalpies of sublimation (CRC Handbook, 2000), and a compound forms from its elements in rev-vdW-DF2. It has no spin–orbit coupling, whose lowering of a heavy atom would put deposition further downhill. No rate or simulation uses it. Against the tabulated enthalpies of 12 reductions of gaseous halides and oxides by H₂, the mean absolute error was 0.46 eV (20% of the mean size) in ωB97M-V, 0.55 (23%) in ωB97M(2) and 0.35 (15%) in CCSD(T). So ωB97M-V missed our pass mark (0.5 eV and 15%). On the 26 reactions by which the slabs' methods were checked, the mean absolute error was 0.72 eV (21% of the mean size) in ωB97M-V, 0.85 (25%) in ωB97M(2) and 0.32 (9.4%) in CCSD(T). On the 3 that burn ligands, the mean absolute error was 1.68 eV (2.7% of the mean size) in ωB97M-V, 1.68 (2.7%) in ωB97M(2) and 0.32 (2.1%) in CCSD(T) (on the 1 that gave a value). No scored case had Rh or Ir.", "enthalpy_at_25_°C_eV": {"CCSD(T)": -73.54, "ωB97M-V": -79.78, "ωB97M(2)": -78.41}}}, "doses": [{"dose": "Rh(EtCp)(chd)", "sum": "Rh(EtCp)(chd)(g) → Rh(s) + C6H6(g) + CCHCHCHCCHC* + 7/2 H2(g)", "steps": [{"step": "Rh(EtCp)(chd)(g) → Rh(EtCp)(chd)*", "rev-vdW-DF2": [-1.5, 0.0, 3.7, 3.6, 3.6], "r²SCAN+rVV10": [-1.91, 0.0, 3.7, 3.6, 3.6], "optB88-vdW": [-1.52, 0.0, 3.7, 3.6, 3.6], "RPBE": [0.54, 0.54, -6.9, -5.8, -5.0]}, {"step": "Rh(EtCp)(chd)* → Rh(cyclo[C(CHCH3)CHCHCHCH])(chd)* + H*", "rev-vdW-DF2": [-2.14, 0.36, 10.4, 10.8, 11.2], "r²SCAN+rVV10": [-2.43, 0.32, 10.8, 11.2, 11.5], "optB88-vdW": [-2.07, 0.45, 9.4, 10.1, 10.5], "RPBE": [-0.86, 0.55, 8.3, 9.1, 9.7], "bonds_at_the_saddle": "C–H 1.43 Å", "log10_prefactor": 14.0}, {"step": "Rh(cyclo[C(CHCH3)CHCHCHCH])(chd)* → Rh(chd)* + cyclo[C(CHCH3)CHCHCHCH]*", "rev-vdW-DF2": [-0.38, 6.9, 8.1, 8.9], "r²SCAN+rVV10": [-0.34, 0.6, 6.9, 8.1, 8.9], "optB88-vdW": [-0.37, 0.62, 6.8, 8.0, 8.8], "RPBE": [-1.04, 0.57, 7.3, 8.4, 9.1], "bonds_at_the_saddle": "Rh–C 3.06 Å", "log10_prefactor": 13.4}, {"step": "Rh(chd)* → Rh(cyclo[CH2CHCHCHCHCH])* + H*", "rev-vdW-DF2": [-0.45, 0.58, 6.8, 7.7, 8.3], "r²SCAN+rVV10": [-0.64, 0.51, 7.5, 8.3, 8.8], "optB88-vdW": [-0.33, 0.63, 6.2, 7.2, 7.9], "RPBE": [0.3, 1.04, 1.8, 3.5, 4.8], "bonds_at_the_saddle": "C–H 1.18 Å", "log10_prefactor": 12.7}, {"step": "Rh(cyclo[CH2CHCHCHCHCH])* → Rh* + cyclo[CH2CHCHCHCHCH]*", "note": "Its top is the highest of several saddles.", "rev-vdW-DF2": [-0.04, 0.8, 4.4, 5.8, 6.9], "r²SCAN+rVV10": [-0.05, 0.88, 3.5, 5.1, 6.2], "optB88-vdW": [-0.01, 0.79, 4.4, 5.9, 6.9], "RPBE": [0.1, 0.73, 5.1, 6.4, 7.3], "bonds_at_the_saddle": "Rh–C 2.10 Å", "log10_prefactor": 12.8}, {"step": "cyclo[C(CHCH3)CHCHCHCH]* → cyclo[C(CHCH2)CHCHCHCH]* + H*", "rev-vdW-DF2": [-0.15, 0.6, 7.4, 8.3, 9.0], "r²SCAN+rVV10": [-0.24, 0.57, 7.7, 8.6, 9.2], "optB88-vdW": [-0.04, 0.71, 6.2, 7.4, 8.2], "RPBE": [0.04, 0.75, 5.9, 7.1, 7.9], "bonds_at_the_saddle": "C–H 1.34 Å", "log10_prefactor": 13.6}, {"step": "cyclo[C(CHCH2)CHCHCHCH]* → cyclo[C(CHCH)CHCHCHCH]* + H*", "rev-vdW-DF2": [0.0, 0.54, 8.7, 9.5, 10.0], "r²SCAN+rVV10": [-0.07, 0.51, 9.0, 9.7, 10.2], "optB88-vdW": [0.11, 0.64, 7.6, 8.5, 9.2], "RPBE": [0.12, 0.66, 7.4, 8.4, 9.1], "bonds_at_the_saddle": "C–H 1.61 Å", "log10_prefactor": 14.2}, {"step": "cyclo[C(CHCH)CHCHCHCH]* → cyclo[C(CHC)CHCHCHCH]* + H*", "rev-vdW-DF2": [0.0, 0.55, 8.5, 9.3, 9.9], "r²SCAN+rVV10": [-0.05, 0.56, 8.4, 9.3, 9.9], "optB88-vdW": [0.05, 0.62, 7.8, 8.8, 9.4], "RPBE": [0.02, 0.59, 8.0, 9.0, 9.6], "bonds_at_the_saddle": "C–H 1.59 Å", "log10_prefactor": 14.2}, {"step": "cyclo[C(CHC)CHCHCHCH]* → CHCHCHCHCCHC*", "rev-vdW-DF2": [0.27, 1.13, 1.5, 3.5, 4.9], "r²SCAN+rVV10": [0.23, 1.18, 0.9, 3.1, 4.5], "optB88-vdW": [0.34, 1.2, 0.8, 2.9, 4.4], "RPBE": [0.34, 1.2, 0.7, 2.9, 4.4], "bonds_at_the_saddle": "C–C 1.96 Å", "log10_prefactor": 13.5}, {"step": "cyclo[CH2CHCHCHCHCH]* → C6H6* + H*", "rev-vdW-DF2": [-0.6, 0.34, 10.4, 10.8, 11.2], "r²SCAN+rVV10": [-0.66, 0.33, 10.4, 10.9, 11.2], "optB88-vdW": [-0.53, 0.43, 9.5, 10.1, 10.5], "RPBE": [-0.47, 0.44, 9.3, 10.0, 10.4], "bonds_at_the_saddle": "C–H 1.51 Å", "log10_prefactor": 13.8}, {"step": "CHCHCHCHCCHC* → CCHCHCHCCHC* + H*", "rev-vdW-DF2": [-0.17, 0.43, 9.6, 10.3, 10.7], "r²SCAN+rVV10": [-0.29, 0.35, 10.4, 10.9, 11.3], "optB88-vdW": [-0.1, 0.51, 8.8, 9.6, 10.2], "RPBE": [-0.12, 0.49, 9.0, 9.7, 10.3], "bonds_at_the_saddle": "C–H 1.55 Å", "log10_prefactor": 14.0}, {"step": "C6H6* → C6H6(g)", "rev-vdW-DF2": [2.39, 2.39, -7.8, -3.4, -0.4], "r²SCAN+rVV10": [2.81, 2.81, -12.3, -7.1, -3.5], "optB88-vdW": [2.21, 2.21, -5.9, -1.8, 1.0], "RPBE": [11.1, 12.2, 13.0], "log10_prefactor": 17.6}, {"step": "2 H* → H2*, with no saddle by assumption", "times": "7/2", "note": "Many starts of H2* fell apart as they relaxed on the learned potential PET-MAD, so the simulation lets it split and rejoin with no saddle, beside any path that has one. DFT didn't test that.", "reaction_energy_eV": {"rev-vdW-DF2": 0.57, "r²SCAN+rVV10": 0.62, "optB88-vdW": 0.53, "RPBE": 0.53}}, {"step": "H2* → H2(g)", "times": "7/2", "rev-vdW-DF2": [0.47, 0.47, 9.4, 10.2, 10.7], "r²SCAN+rVV10": [0.65, 0.65, 7.4, 8.6, 9.3], "optB88-vdW": [0.39, 0.39, 10.3, 10.9, 11.3], "RPBE": [0.22, 0.22, 12.0, 12.3, 12.6], "log10_prefactor": 14.3}, {"step": "Rh* → Rh(s)", "reaction_energy_eV": {"rev-vdW-DF2": -1.55, "r²SCAN+rVV10": -1.62, "optB88-vdW": -1.47, "RPBE": -1.36}}]}, {"dose": "O3", "sum": "CCHCHCHCCHC* + 39/2 O3(g) → 7 CO2(g) + 39/2 O2(g) + 2 H2O(g) + 7/2 O*", "steps": [{"step": "O3(g) → O2* + O*", "times": "39/2", "note": "No minimum was found for O3*, whose pieces stand for it.", "rev-vdW-DF2": [-5.22, 0.0, 5.1, 5.0, 5.0], "r²SCAN+rVV10": [-5.83, 0.0, 5.1, 5.0, 5.0], "optB88-vdW": [-5.32, 0.0, 5.1, 5.0, 5.0], "RPBE": [-4.15, 0.0, 5.1, 5.0, 5.0]}, {"step": "CCHCHCHCCHC* + O* → CCHCCHCHCHCO*", "rev-vdW-DF2": [0.11, 1.67, -4.5, -1.4, 0.7], "r²SCAN+rVV10": [0.18, 1.84, -6.3, -2.9, -0.5], "optB88-vdW": [0.1, 1.68, -4.6, -1.5, 0.7], "RPBE": [0.03, 1.68, -4.6, -1.5, 0.7], "bonds_at_the_saddle": "C–O 1.91 Å", "log10_prefactor": 13.3}, {"step": "CCHCCHCHCHCO* → CHCHCHCCHC* + CO*", "rev-vdW-DF2": [-0.47, 0.75, 6.4, 7.8, 8.7], "r²SCAN+rVV10": [-0.46, 0.83, 5.6, 7.0, 8.1], "optB88-vdW": [-0.41, 0.74, 6.6, 7.9, 8.8], "RPBE": [-0.6, 0.54, 8.6, 9.6, 10.2], "bonds_at_the_saddle": "C–C 1.81 Å", "log10_prefactor": 14.3}, {"step": "CHCHCHCCHC* → CCHCHCCHC* + H*", "rev-vdW-DF2": [-0.27, 0.34, 10.7, 11.1, 11.5], "r²SCAN+rVV10": [-0.34, 0.31, 10.9, 11.4, 11.7], "optB88-vdW": [-0.22, 0.39, 10.1, 10.6, 11.0], "RPBE": [-0.24, 0.37, 10.3, 10.8, 11.2], "bonds_at_the_saddle": "C–H 1.56 Å", "log10_prefactor": 14.1}, {"step": "CCHCHCCHC* + O* → CCHCHC(O)CHC*", "rev-vdW-DF2": [0.36, 1.25, 0.0, 2.3, 4.0], "r²SCAN+rVV10": [0.38, 1.45, -2.2, 0.5, 2.4], "optB88-vdW": [0.33, 1.14, 1.1, 3.2, 4.8], "RPBE": [0.3, 1.11, 1.4, 3.5, 4.9], "bonds_at_the_saddle": "C–O 2.02 Å", "log10_prefactor": 13.2}, {"step": "CCHCHC(O)CHC* → CCHCO* + CHCHC*", "rev-vdW-DF2": [0.11, 0.86, 4.7, 6.3, 7.4], "r²SCAN+rVV10": [0.06, 0.98, 3.4, 5.2, 6.5], "optB88-vdW": [0.14, 0.84, 5.0, 6.5, 7.6], "RPBE": [0.04, 0.66, 6.9, 8.1, 8.9], "bonds_at_the_saddle": "C–C 1.93 Å", "log10_prefactor": 13.9}, {"step": "CCHCO* → CHC* + CO*", "rev-vdW-DF2": [0.63, 8.0, 9.1, 9.9], "r²SCAN+rVV10": [-0.65, 0.71, 7.1, 8.4, 9.3], "optB88-vdW": [-0.57, 0.55, 8.8, 9.8, 10.5], "RPBE": [-0.71, 0.41, 10.3, 11.0, 11.6], "bonds_at_the_saddle": "C–C 2.02 Å", "log10_prefactor": 14.7}, {"step": "CHCHC* → CCHC* + H*", "rev-vdW-DF2": [0.23, 0.75, 6.4, 7.6, 8.4], "r²SCAN+rVV10": [0.19, 0.75, 6.4, 7.6, 8.4], "optB88-vdW": [0.32, 0.84, 5.5, 6.8, 7.8], "RPBE": [0.29, 0.81, 5.8, 7.1, 8.0], "bonds_at_the_saddle": "C–H 1.63 Å", "log10_prefactor": 14.2}, {"step": "CCHC* → CHC* + C*", "rev-vdW-DF2": [-0.02, 1.13, 2.1, 4.2, 5.6], "r²SCAN+rVV10": [-0.18, 1.13, 2.2, 4.2, 5.6], "optB88-vdW": [0.04, 1.13, 2.2, 4.2, 5.6], "RPBE": [0.07, 1.18, 1.6, 3.7, 5.2], "bonds_at_the_saddle": "C–C 2.15 Å", "log10_prefactor": 14.1}, {"step": "CHC* + O* → CHCO*", "times": "2", "rev-vdW-DF2": [-0.22, 1.61, -4.2, -1.2, 0.9], "r²SCAN+rVV10": [-0.03, 1.78, -6.0, -2.7, -0.3], "optB88-vdW": [-0.32, 1.57, -3.7, -0.8, 1.3], "RPBE": [-0.56, 1.57, -3.8, -0.9, 1.2], "bonds_at_the_saddle": "C–O 1.90 Å", "log10_prefactor": 13.0}, {"step": "CHCO* → CO* + CH*", "times": "2", "rev-vdW-DF2": [-1.19, 0.24, 11.0, 11.4, 11.7], "r²SCAN+rVV10": [-1.33, 0.2, 11.4, 11.8, 12.0], "optB88-vdW": [-1.13, 0.32, 10.1, 10.7, 11.0], "RPBE": [-1.11, 0.31, 10.2, 10.8, 11.1], "bonds_at_the_saddle": "C–C 1.59 Å", "log10_prefactor": 13.5}, {"step": "O2* → O2(g)", "times": "39/2", "rev-vdW-DF2": [1.7, 1.7, -1.0, 2.1, 4.2], "r²SCAN+rVV10": [1.71, 1.71, -1.1, 2.0, 4.1], "optB88-vdW": [1.73, 1.73, -1.3, 1.8, 3.9], "RPBE": [0.92, 0.92, 7.3, 8.9, 10.0], "log10_prefactor": 17.0}, {"step": "CH* + O* → HCO*", "times": "2", "rev-vdW-DF2": [0.4, 1.68, -4.6, -1.5, 0.7], "r²SCAN+rVV10": [0.52, 1.84, -6.3, -2.9, -0.4], "optB88-vdW": [0.36, 1.69, -4.6, -1.5, 0.7], "RPBE": [0.28, 1.66, -4.4, -1.3, 0.9], "bonds_at_the_saddle": "C–O 1.81 Å", "log10_prefactor": 13.3}, {"step": "HCO* → CO* + H*", "times": "2", "rev-vdW-DF2": [-1.08, 0.34, 10.3, 10.8, 11.2], "r²SCAN+rVV10": [-1.15, 0.31, 10.7, 11.2, 11.5], "optB88-vdW": [-1.01, 0.39, 9.8, 10.4, 10.9], "RPBE": [-1.15, 0.35, 10.2, 10.8, 11.2], "bonds_at_the_saddle": "C–H 1.19 Å", "log10_prefactor": 13.9}, {"step": "C* + O* → CO*", "rev-vdW-DF2": [-0.96, 1.84, -6.1, -2.7, -0.3], "r²SCAN+rVV10": [-0.79, 2.03, -8.2, -4.4, -1.8], "optB88-vdW": [-1.0, 1.84, -6.1, -2.7, -0.3], "RPBE": [-1.24, 1.8, -5.7, -2.4, 0.0], "bonds_at_the_saddle": "C–O 1.86 Å", "log10_prefactor": 13.5}, {"step": "CO* + O* → CO2*", "times": "7", "rev-vdW-DF2": [0.95, 1.43, -2.1, 0.6, 2.5], "r²SCAN+rVV10": [1.12, 1.54, -3.2, -0.3, 1.7], "optB88-vdW": [0.86, 1.39, -1.6, 1.0, 2.9], "RPBE": [0.38, 1.36, -1.2, 1.3, 3.1], "bonds_at_the_saddle": "O–C 1.78 Å", "log10_prefactor": 13.2}, {"step": "CO2* → CO2(g)", "times": "7", "rev-vdW-DF2": [0.17, 0.17, 12.3, 12.4, 12.5], "r²SCAN+rVV10": [0.27, 0.27, 11.3, 11.6, 11.8], "optB88-vdW": [0.23, 0.23, 11.7, 11.9, 12.1], "RPBE": [-0.11, 0.0, 13.0, 13.1, 13.1], "log10_prefactor": 14.0}, {"step": "H* + O* → OH*", "times": "2", "rev-vdW-DF2": [0.29, 1.29, 0.6, 2.9, 4.5], "r²SCAN+rVV10": [0.29, 1.4, -0.6, 1.9, 3.7], "optB88-vdW": [0.25, 1.3, 0.4, 2.8, 4.4], "RPBE": [0.3, 1.27, 0.8, 3.1, 4.7], "bonds_at_the_saddle": "O–H 1.36 Å", "log10_prefactor": 14.2}, {"step": "OH* + H* → H2O*", "times": "2", "rev-vdW-DF2": [0.03, 0.95, 4.0, 5.8, 7.0], "r²SCAN+rVV10": [0.17, 1.14, 2.0, 4.1, 5.5], "optB88-vdW": [-0.01, 0.94, 4.1, 5.8, 7.0], "RPBE": [-0.24, 0.77, 5.9, 7.3, 8.3], "bonds_at_the_saddle": "O–H 1.53 Å", "log10_prefactor": 14.1}, {"step": "H2O* → H2O(g)", "times": "2", "rev-vdW-DF2": [0.5, 0.5, 10.1, 10.8, 11.3], "r²SCAN+rVV10": [0.64, 0.64, 8.6, 9.6, 10.2], "optB88-vdW": [0.51, 0.51, 10.0, 10.7, 11.2], "RPBE": [0.08, 0.08, 13.0, 13.1, 13.1], "log10_prefactor": 15.2}]}, {"dose": "H2", "sum": "7/2 H2(g) + 7/2 O* → 7/2 H2O(g)", "steps": [{"step": "H2(g) → H2*", "times": "7/2", "rev-vdW-DF2": [-0.47, 0.0, 5.8, 5.7, 5.7], "r²SCAN+rVV10": [-0.65, 0.0, 5.8, 5.7, 5.7], "optB88-vdW": [-0.39, 0.0, 5.8, 5.7, 5.7], "RPBE": [-0.22, 0.0, 5.8, 5.7, 5.7]}, {"step": "H2* → 2 H*", "times": "7/2", "rev-vdW-DF2": [-0.57, 0.02, 13.0, 13.1, 13.1], "r²SCAN+rVV10": [-0.62, 0.01, 13.0, 13.1, 13.1], "optB88-vdW": [-0.53, 0.04, 13.0, 13.1, 13.1], "RPBE": [-0.53, 0.03, 13.0, 13.1, 13.1], "bonds_at_the_saddle": "H–H 1.17 Å", "log10_prefactor": 13.3}, {"step": "H* + O* → OH*", "times": "7", "values": "as above"}, {"step": "2 OH* → H2O* + O*", "times": "7/2", "rev-vdW-DF2": [-0.26, 0.11, 12.1, 12.2, 12.2], "r²SCAN+rVV10": [-0.11, 0.26, 10.5, 10.9, 11.1], "optB88-vdW": [-0.26, 0.11, 12.1, 12.2, 12.2], "RPBE": [-0.53, 0.0, 13.0, 13.1, 13.1], "bonds_at_the_saddle": "O–H 1.32 Å, H–O 1.14 Å", "log10_prefactor": 13.2}, {"step": "H2O* → H2O(g)", "times": "7/2", "values": "as above"}]}]}, "competing_reactions": {"fastest_steps_of_each_reactant_and_ligand": {"Rh(EtCp)(chd)*": [{"step": "Rh(EtCp)(chd)* → Rh(cyclo[C(CHCH3)CHCHCHCH])(chd)* + H*", "values": "as above"}, {"step": "Rh(EtCp)(chd)* → Rh(chd)* + (EtCp)*", "note": "Its top isn't a converged saddle, but is held where a learned potential's was.", "rev-vdW-DF2": [-2.06, 0.37, 9.2, 9.7, 10.2], "r²SCAN+rVV10": [-2.21, 0.36, 9.2, 9.8, 10.2], "optB88-vdW": [-2.06, 0.36, 9.2, 9.8, 10.2], "RPBE": [-1.63, 0.64, 6.2, 7.3, 8.1], "log10_prefactor": 13.0}, {"step": "Rh(EtCp)(chd)* → Rh(cyclo[CH2CHCHCHCHCH])(EtCp)* + H*", "rev-vdW-DF2": [-2.26, 0.77, 6.1, 7.3, 8.2], "r²SCAN+rVV10": [-2.59, 0.81, 5.6, 6.9, 7.8], "optB88-vdW": [-2.11, 0.76, 6.1, 7.3, 8.2], "RPBE": [-0.92, 7.7, 8.7, 9.3], "bonds_at_the_saddle": "C–H 1.48 Å", "log10_prefactor": 14.0}, {"step": "Rh(EtCp)(chd)* → Rh(EtCp)(chd)(g)", "rev-vdW-DF2": [1.5, 1.5, 1.8, 4.5, 6.4], "r²SCAN+rVV10": [1.91, 1.91, -2.6, 0.9, 3.3], "optB88-vdW": [1.52, 1.52, 1.6, 4.4, 6.3], "RPBE": [-0.54, 0.0, 13.0, 13.1, 13.1], "log10_prefactor": 17.7}], "H2*": [{"step": "H2* → 2 H*", "values": "as above"}, {"step": "H2* → H2(g)", "values": "as above"}], "(EtCp)*": [{"step": "(EtCp)* → cyclo[C(CHCH3)CHCHCHCH]* + H*", "rev-vdW-DF2": [-0.46, 0.34, 10.3, 10.8, 11.2], "r²SCAN+rVV10": [-0.56, 0.31, 10.7, 11.1, 11.4], "optB88-vdW": [-0.39, 0.43, 9.4, 10.1, 10.5], "RPBE": [-0.27, 0.48, 8.9, 9.7, 10.2], "bonds_at_the_saddle": "C–H 1.42 Å", "log10_prefactor": 13.8}, {"step": "(EtCp)* + O* → cyclo[C(CHCH3)CHCHCHCH]* + OH*", "rev-vdW-DF2": [-0.17, 1.08, 2.7, 4.5, 5.8], "r²SCAN+rVV10": [-0.27, 1.16, 1.8, 3.8, 5.2], "optB88-vdW": [-0.14, 1.08, 2.7, 4.5, 5.8], "RPBE": [0.03, 1.02, 3.3, 5.0, 6.2], "bonds_at_the_saddle": "C–H 1.44 Å, H–O 1.14 Å", "log10_prefactor": 14.0}], "chd*": [{"step": "chd* → cyclo[CH2CHCHCHCHCH]* + H*", "rev-vdW-DF2": [-0.62, 0.29, 10.2, 10.7, 11.1], "r²SCAN+rVV10": [-0.73, 0.28, 10.3, 10.8, 11.1], "optB88-vdW": [-0.52, 0.32, 9.9, 10.4, 10.8], "RPBE": [-0.45, 0.31, 10.0, 10.5, 10.9], "bonds_at_the_saddle": "C–H 1.14 Å", "log10_prefactor": 13.3}, {"step": "chd* → chd(g)", "rev-vdW-DF2": [2.4, 2.4, -7.2, -2.7, 0.4], "r²SCAN+rVV10": [2.81, 2.81, -11.5, -6.3, -2.7], "optB88-vdW": [2.3, 2.3, -6.1, -1.9, 1.1], "RPBE": [0.7, 0.7, 11.0, 12.2, 13.1], "log10_prefactor": 18.4}]}, "the_precursor_alone": {"about": "One dose and purge of the precursor on the clean face at 400 °C, in rev-vdW-DF2's simulation.", "gases_given_off_less_taken_up_per_nm2": {"H2(g)": 8.4, "Rh(EtCp)(chd)(g)": -1.6, "C6H6(g)": 0.23, "chd(g)": 0.022}, "left_on_each_nm2": {"CCHCHC(C)CHC*": 2.4, "CCHCHC*": 0.47}, "one_of_its_routes": "Rh(EtCp)(chd)(g) → Rh(s) + C6H6(g) + CCHCHC(C)CHC* + 4 H2(g)", "steps": [{"step": "Rh(EtCp)(chd)(g) → Rh(EtCp)(chd)*", "values": "as above"}, {"step": "Rh(EtCp)(chd)* → Rh(cyclo[C(CHCH3)CHCHCHCH])(chd)* + H*", "values": "as above"}, {"step": "Rh(cyclo[C(CHCH3)CHCHCHCH])(chd)* → Rh(chd)* + cyclo[C(CHCH3)CHCHCHCH]*", "values": "as above"}, {"step": "Rh(chd)* → Rh(cyclo[CH2CHCHCHCHCH])* + H*", "values": "as above"}, {"step": "Rh(cyclo[CH2CHCHCHCHCH])* → Rh* + cyclo[CH2CHCHCHCHCH]*", "values": "as above"}, {"step": "cyclo[C(CHCH3)CHCHCHCH]* → cyclo[C(CHCH2)CHCHCHCH]* + H*", "values": "as above"}, {"step": "cyclo[C(CHCH2)CHCHCHCH]* → cyclo[C(CHCH)CHCHCHCH]* + H*", "values": "as above"}, {"step": "cyclo[C(CHCH)CHCHCHCH]* → cyclo[C(CHC)CHCHCHCH]* + H*", "values": "as above"}, {"step": "cyclo[C(CHC)CHCHCHCH]* → CHCHCHC(CH)CHC*", "rev-vdW-DF2": [0.55, 1.17, 0.9, 3.0, 4.5], "r²SCAN+rVV10": [0.51, 1.19, 0.7, 2.8, 4.3], "optB88-vdW": [0.66, 1.26, -0.1, 2.2, 3.8], "RPBE": [0.67, 1.26, -0.1, 2.2, 3.8], "bonds_at_the_saddle": "C–C 1.99 Å", "log10_prefactor": 13.3}, {"step": "CHCHCHC(CH)CHC* → CCHCHC(CH)CHC* + H*", "rev-vdW-DF2": [-0.14, 0.44, 9.7, 10.4, 10.8], "r²SCAN+rVV10": [-0.21, 0.41, 10.0, 10.6, 11.0], "optB88-vdW": [-0.07, 0.51, 9.0, 9.8, 10.3], "RPBE": [-0.1, 0.49, 9.2, 9.9, 10.5], "bonds_at_the_saddle": "C–H 1.59 Å", "log10_prefactor": 14.2}, {"step": "cyclo[CH2CHCHCHCHCH]* → C6H6* + H*", "values": "as above"}, {"step": "CCHCHC(CH)CHC* → CCHCHC(C)CHC* + H*", "rev-vdW-DF2": [-0.15, 0.42, 10.3, 10.9, 11.3], "r²SCAN+rVV10": [-0.17, 0.44, 10.0, 10.7, 11.1], "optB88-vdW": [-0.15, 0.42, 10.2, 10.8, 11.3], "RPBE": [-0.29, 0.3, 11.5, 11.9, 12.2], "bonds_at_the_saddle": "C–H 1.59 Å", "log10_prefactor": 14.6}, {"step": "C6H6* → C6H6(g)", "values": "as above"}, {"step": "2 H* → H2*, with no saddle by assumption", "times": "4", "values": "as above"}, {"step": "H2* → H2(g)", "times": "4", "values": "as above"}, {"step": "Rh* → Rh(s)", "values": "as above"}]}, "by_thermodynamics": {"about": "Each reactant's most favourable overall reaction by itself or with the film, whatever its rate, among the calculated solids and this network's gases, by rev-vdW-DF2's free energy at 300 °C.", "Rh(EtCp)(chd)": {"reaction": "Rh(EtCp)(chd)(g) → Rh(s) + 35/4 C(s) + 17/4 CH4(g)", "electronic energy, and free energy at 200, 300 and 400 °C with each gas at 1 bar, in eV": {"rev-vdW-DF2": [-5.1, -7.24, -7.64, -8.02], "r²SCAN+rVV10": [-5.25, -7.4, -7.79, -8.17], "optB88-vdW": [-5.29, -7.44, -7.83, -8.21], "RPBE": [-4.25, -6.39, -6.79, -7.17]}, "agreement": "The functionals agree on the sign at 300 °C, where they differ by up to 1.04 eV, or 14% of its mean size."}, "O3": {"reaction": "3/2 Rh(s) + O3(g) → 3/2 RhO2(s)", "electronic energy, and free energy at 200, 300 and 400 °C with each gas at 1 bar, in eV": {"rev-vdW-DF2": [-5.55, -4.43, -4.21, -3.99], "r²SCAN+rVV10": [-6.35, -5.22, -5.01, -4.79], "optB88-vdW": [-5.94, -4.82, -4.6, -4.38], "RPBE": [-4.22, -3.1, -2.88, -2.67]}, "agreement": "The functionals agree on the sign at 300 °C, where they differ by up to 2.13 eV, or 51% of its mean size."}, "H2": "none"}, "decomposition_in_the_gas": {"method": "Single points in Gaussian bases in our DFT code, on PBE0-D3(BJ) structures, for the single steps that a search with the learned potential OrbMol-v2 found likeliest. Saddles have transition-state theory's rates, and bonds that break without one a ceiling, from rejoining at every collision. The rates are for 10 Pa of the vapour in 100 Pa of N2, and are forward ones alone, so less is lost where the products rejoin. Surfaces, chains and routes of several steps aren't counted, and can be far faster. Against 5 measured rates of silanes' and aluminium alkyls' eliminations at high pressure, the rates were off by a mean factor of 18.1 in ωB97M-V, 19.8 in PBE0-D3(BJ) and 86.0 in r²SCAN-D4. As free-energy barriers, in ωB97M-V, 8 differences between them of over 0.2 eV (0.68 on average) were 29% off, and 100% had the right sign. So ωB97M-V missed our pass mark (tenfold, with differences under 50% off and 85% right in sign). No transition metal's rate was checked, nor the slowing at low pressure. These rates aren't in the simulation.", "Rh(EtCp)(chd)": {"fastest_at_400_°C": "Rh(EtCp)(chd) → Rh(EtCp) + chd", "doubts": ["A cyclic diene can pass its hydrogens to the metal and on to another ligand, or lose them as H2, in several steps, which the total lacks.", "Some of these results are doubtful; see the notes after them."], "log10 of a ceiling on the calculated channels' forward rate per second at 200, 300 and 400 °C": {"ωB97M-V": [-13.1, -7.1, -2.9], "PBE0-D3(BJ)": [-15.3, -8.9, -4.4], "r²SCAN-D4": [-17.5, -10.7, -6.0], "ωB97M(2)": [-20.3, -13.0, -7.9], "CCSD(T)": [-18.8, -11.8, -6.9]}, "notes_on_the_results": {"doubts": ["The fastest channel, Rh(EtCp)(chd) → Rh(EtCp) + chd, needs a change of spin, so its real rate may be lower by many powers of ten.", "ωB97M-V's energy of Rh(EtCp)(chd) → Rh(EtCp) + chd is 52 kJ/mol below CCSD(T)'s 373 (both electronic), so the main value is unsure."]}}, "O3": {"fastest_at_400_°C": "O3 → O2 + O", "log10 of a ceiling on the calculated channels' forward rate per second at 200, 300 and 400 °C": {"ωB97M-V": [0.5, 1.8, 2.7], "PBE0-D3(BJ)": [0.5, 1.8, 2.7], "r²SCAN-D4": [-1.4, 0.2, 1.4], "ωB97M(2)": [0.3, 1.6, 2.5], "CCSD(T)": [-1.6, 0.1, 1.3]}}, "H2": {"fastest_at_400_°C": "H2 → 2 H", "log10 of a ceiling on the calculated channels' forward rate per second at 200, 300 and 400 °C": {"ωB97M-V": [-39.8, -31.6, -25.8], "PBE0-D3(BJ)": [-38.0, -30.1, -24.5], "r²SCAN-D4": [-39.4, -31.3, -25.6], "ωB97M(2)": [-39.8, -31.6, -25.8], "CCSD(T)": [-40.2, -31.9, -26.1]}}}}, "simulated_growth": {"about": "Simulated every 25 °C. Growth is the metal's atoms a nm² in the last cycle, and counts from 0.15. It's unlimited, as in chemical vapour deposition, if it's over 30 or if a dose of the precursor by itself still deposits over a quarter as much after 200 to 1,900 s of it, on the shared steps, which lack any traps or routes that this cycle's add. That deposit may then still be changing, by tenfold or more. What one reactant deposits otherwise is named at about that share, and etching is a net loss of the metal. Such rates assume an endless supply of gas. Self-limited growth needn't be saturated, since the cycle may clear the residues that stop a reactant by itself. A window is where growth is self-limited, the metal's share of the deposit is within 9 at.% of the film's, the precursor doesn't go on depositing with its residues, and no foreign solid is named. One is named only if it's favoured at the end of every dose (in unlimited growth, of the precursor's), among the elements and the incomplete set of compounds, nearly all binary, that were calculated. The face also has to hold over one atom a nm² of each of its foreign elements, even if only in whole ligands, so a solid may be favoured within a window too. Of several, the one that gains most for each of its atoms is named, though another may be more stable. All four functionals put every checked deposition from a halide, a carbonyl or RuO4 too far uphill, by about half of its enthalpy's mean size, so a lack of growth, or etching, may be false even where they agree.", "doubt": "The precursor's carbon has no sink in the model's main runs, so any that stays shuts the face, and limits the growth by assumption. A lack of deposition by the precursor alone, or a window's upper end, is therefore no sign that it's stable. In the other limit, if its carbon can also become graphite with no barrier, which may be too easy, the precursor alone first goes on depositing at 325 °C in rev-vdW-DF2. Only bare C atoms and chains become graphite, so any other fragments can jam the face, and delay that by over 100 K.", "rev-vdW-DF2": {"outcomes": {"50 to 75 °C": "no growth of Rh", "100 to 650 °C": "self-limited growth"}, "°C": [100, 150, 200, 250, 300, 350, 400], "Rh in a cycle": [0.25, 2.6, 2.6, 2.5, 2.0, 1.7, 1.6], "Rh from the precursor alone, with no sink for its carbon": [0, 0, 0, 0, 0, 0, 0], "Rh from the precursor alone, if its residues can form solids, and its carbon graphite, with no barrier": [0, 0, 0, 0.007, 0, 3.3, 6.0], "still_changing_in_the_last_cycle": "75 to 100 °C", "C left in broken ligands by its first dose": [18, 18, 19, 19, 19, 19, 19], "at_75_°C_where_the_cycles_give_no_growth": {"left_on_each_nm2": {"O*": 5.3, "CHCHC*": 3.7, "H*": 1.3, "CCHC*": 1.2}}}, "r²SCAN+rVV10": {"outcomes": {"50 °C": "no growth of Rh, with solid Rh2O3 favoured", "75 to 100 °C": "no growth of Rh", "125 to 650 °C": "self-limited growth"}, "°C": [100, 150, 200, 250, 300, 350, 400], "Rh in a cycle": [0.006, 2.6, 2.8, 2.8, 2.8, 2.5, 2.1], "Rh from the precursor alone, with no sink for its carbon": [0, 0, 0, 0, 0, 0, 0], "Rh from the precursor alone, if its residues can form solids, and its carbon graphite, with no barrier": [0, 0, 0, 0, 0.017, 3.3, 3.7], "still_changing_in_the_last_cycle": "100 °C", "C left in broken ligands by its first dose": [19, 20, 20, 20, 20, 20, 20], "at_100_°C_where_the_cycles_give_no_growth": {"left_on_each_nm2": {"H*": 7.8, "O*": 4.9, "CHCHC*": 4.3, "CCHC*": 0.84}, "most_limiting_step": "None was confirmed. Making cyclo[C(CHCH3)CHCHCHCH]* → cyclo[C(CHCH3)CHCHCHCH](g) ten times faster both ways raises the growth a few cycles later from 0.0065 to 0.011, the most of 41 tried that pile up no residue, but that gain fades. Over the last 20 of 200 more cycles the mean growth is 0.0013 with that haste, and 0.0013 without. No other step was followed so long."}}, "optB88-vdW": {"outcomes": {"50 to 100 °C": "no growth of Rh", "125 to 650 °C": "self-limited growth"}, "°C": [100, 150, 200, 250, 300, 350, 400], "Rh in a cycle": [0.054, 2.5, 2.6, 2.4, 2.1, 1.7, 1.5], "Rh from the precursor alone, with no sink for its carbon": [0, 0, 0, 0, 0, 0, 0], "Rh from the precursor alone, if its residues can form solids, and its carbon graphite, with no barrier": [0, 0, 0, 0, 0, 3.4, 5.8], "still_changing_in_the_last_cycle": "100 to 125 °C", "C left in broken ligands by its first dose": [18, 18, 18, 18, 18, 18, 18], "at_100_°C_where_the_cycles_give_no_growth": {"left_on_each_nm2": {"O*": 4.0, "CHCCH*": 2.0, "CCHC*": 0.99, "CHCHC*": 0.9}, "most_limiting_step": "cyclo[C(CHC)CHCHCHCH]* → CHCHCHCHCCHC*, in the dose and purge of O3. Its barrier on the bare face is 1.20 eV. Made ten times faster both ways, it raises the growth a few cycles later from 0.052 to 0.27, the most of 59 tried that pile up no residue. Over the last 20 of 200 more cycles the mean growth is 0.14 with that haste, and 0.017 without."}}, "RPBE": {"outcomes": {"50 to 425 °C": "no growth of Rh", "450 to 650 °C": "etching"}, "°C": [100, 150, 200, 250, 300, 350, 400], "Rh in a cycle": [0, 0, 0, 0, 0, -0.027, -0.13], "Rh from the precursor alone, with no sink for its carbon": [0, 0, 0, 0, 0, 0, 0], "Rh from the precursor alone, if its residues can form solids, and its carbon graphite, with no barrier": [0, 0, 0, 0, 0, 0, 0], "C left in broken ligands by its first dose": [0, 0, 0, 0, 0, 0, 0], "at_400_°C_where_the_cycles_give_no_growth": {"left_on_each_nm2": {}}}, "rev-vdW-DF2, if every adsorbate crowds every other": {"50 to 200 °C": "no growth of Rh, with solid RhO2 favoured", "225 to 250 °C": "self-limited growth", "275 to 300 °C": "self-limited growth, with solid C favoured", "325 to 650 °C": "self-limited growth"}}, "one_simulated_cycle": {"about": "Cycle 3 of rev-vdW-DF2's simulation at 250 °C, on each nm². Only the largest amounts are given.", "doses": [{"dose": "Rh(EtCp)(chd)", "gases_given_off_less_taken_up": {"H2(g)": 9.4, "Rh(EtCp)(chd)(g)": -2.5, "C6H6(g)": 2.3}, "left_after_its_purge": {"CCHCHCHCCHC*": 1.9, "CCHCHC(C)CHC*": 0.77, "CCHCHC*": 0.065}}, {"dose": "O3", "gases_given_off_less_taken_up": {"O2(g)": 25000000, "O3(g)": -17000000, "CO2(g)": 19, "H2O(g)": 4.4, "H2(g)": 0.57}, "left_after_its_purge": {"O*": 16}}, {"dose": "H2", "gases_given_off_less_taken_up": {"H2(g)": -16, "H2O(g)": 16}, "left_after_its_purge": {}}]}, "simulated_window_up_to_400_°C": {"rev-vdW-DF2": "100 to 400 °C", "r²SCAN+rVV10": "125 to 400 °C", "optB88-vdW": "125 to 400 °C", "RPBE": "none", "agreement": "The functionals disagree on whether there is one.", "rev-vdW-DF2, if every adsorbate crowds every other": "225 to 250 and 325 to 400 °C", "rev-vdW-DF2, if the steps whose tops weren't found have no barrier": "100 to 400 °C", "what the precursor's own deposition leaves of each window if its carbon can also become graphite with no barrier": {"rev-vdW-DF2": "100 to 300 °C", "r²SCAN+rVV10": "125 to 325 °C", "optB88-vdW": "125 to 300 °C"}, "caveat": "Within rev-vdW-DF2's window, a long dose of the precursor by itself favours solid C. It might go on decomposing on that solid, which the model can't show, so a real window may end far lower.", "solids_within_a_cycle": "At 250 °C rev-vdW-DF2 favours solid C after Rh(EtCp)(chd), by 0.52 eV an atom; and RhO2 after O3, by 1.24 eV an atom. The model keeps such atoms on top, for another dose to remove, so a real film may be less pure, or that solid."}}